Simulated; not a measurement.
{"formula": "Fe5Ni2Ir", "space_group": "I4/mmm", "property": "magnetocrystalline anisotropy and orbital moments", "method": {"name": "r²SCAN with spin–orbit coupling, in the projected form, by second variation, summed by tetrahedra, without the spins' canting", "program": "dft", "known_error": "On 20 ferromagnetic metals in our tests, given their measured structures and orders, it had the measured easy direction for 16 and the anisotropy constant within a factor of two for 10, but another order can reverse its sign. r²SCAN has no unique form for spins that can tilt. On 60 random magnets with small cells, in the DFT code but with smearing, older PAW data and coarser k-meshes, the spin–orbit part in its multicollinear form, which we trust less, differed from the projected form's by a median of 21%, and had the other sign for 6."}, "notes": ["The anisotropy field is 2K/M, the magnetic hardness is √(K/μ₀M²), and the bound on the energy product is for a coercivity as large as that field.", "With so heavy an element, second variation can be a third off a self-consistent result.", "The anisotropy is for 0 K, and includes the dipolar energy. We haven't tested the orbital moments against measurements.", "An element's sites are numbered as they come in the structure.", "The remaining notes are on the crystal's structure and ground state.", "r²SCAN puts the magnetic metals Cr, Fe and Co too low in energy beside many of their compounds, so one that has been made can seem unstable, most of all where that element is among its competing phases.", "The magnetic orders were compared without spin–orbit coupling, which is strong on Ir, and can change which is lowest.", "r²SCAN can give a metal moments that are too large, or that the real one lacks, and can choose the wrong order."], "caution": "The crystal's structure or ground state is in some doubt; see the notes after the results.", "values": {"anisotropy_constant_MJ_per_m3": 3.56, "anisotropy_energy_meV_per_magnetic_atom": 0.31, "easy_axis": "c", "direction_is_clear_of_the_k_point_error": true, "anisotropy_field_T": 4.3, "magnetic_hardness_parameter": 1.03, "bound_on_the_energy_product_kJ_per_m3": 844, "spin_magnetisation_T": 2.06, "orbital_moments_μB": {"spins along c": {"Fe1": 0.049, "Fe2": 0.065, "Ni": 0.066, "Ir": 0.09}, "spins along a": {"Fe1": 0.053, "Fe2": 0.068, "Ni": 0.055, "Ir": 0.096}}}, "structure": {"cell": {"a": 5.578, "c": 6.261}, "sites": [["Fe", "2a", 0, 0, 0], ["Fe", "8f", 0.25, 0.25, 0.25], ["Ni", "4c", 0, 0.5, 0], ["Ir", "2b", 0, 0, 0.5]], "relaxed_in": "r²SCAN", "starting_structure": "a calculated one from the Alexandria database"}, "ground_state": {"method": "r²SCAN", "program": "dft", "energy_above_hull_meV_per_atom": 64, "magnetic_order": "ferromagnetic"}, "notes_on_the_results": {"notes": ["Spin–orbit coupling is added to the collinear state by second variation. In r²SCAN the spin moments within atomic spheres are Fe1 2.81, Fe2 3.13, Ni 0.89, Ir 0.81 μB. The magnetic atoms are taken to be those of Fe1, Fe2 and Ni.", "The easy axis is c. Spins at right angles to it, along a, cost 0.309 meV per magnetic atom more, so K = 3.56 MJ/m³, to within about 0.16 from the k-points and how they are summed.", "In meV per magnetic atom, the energy along a less that along c is made of +0.306 from spin–orbit coupling in second variation with smearing, +0.006 from removing the smearing and −0.003 from the dipolar fields between the atoms (without a sample's shape). Half the change in each element's spin–orbit energy is Fe −0.095, Ni +0.066, Ir +0.318. That splits what two elements cause together equally between them, and would add up to the first part if second order were exact.", "Orbital moments are means over a site's atoms, projected on orthogonalised (Löwdin) atomic orbitals, in second variation, and positive where parallel to the atom's spin.", "The dipolar part is summed over the spin density of the run without spin–orbit coupling. It leaves out each atom's field on itself, taking an atom to be all the points that lie nearest to it.", "In its projected form, r²SCAN sees the spin density only along the direction that is being tested, so a tilt of the spins away from that direction has no exchange field. Symmetry lets the spins cant when they lie along some of these directions. The projected form leaves out the energy of that canting, which can exceed the whole anisotropy, and reverse its sign.", "The finest k-mesh has 3,456 points. The directions' energies are summed on it by tetrahedra, which have no smearing but converge more slowly with the k-mesh. The density, the spin and orbital moments and the elements' shares have a Gaussian smearing of 0.1 eV. The PAW data and the cutoff, of 627 eV, are the defaults of the DFT code.", "The remaining notes are on the crystal's structure and ground state.", "The crystal's relaxation moved far from the starting structure."]}, "run_times": {"this_property": ["r²SCAN single point (8 atoms, 432 k-points, spin-polarised): 20 s on 4 vCPUs (Intel Xeon).", "NumPy and SciPy, dipolar sum over the spin density: 3 s on 4 vCPUs (Intel Xeon).", "r²SCAN single point with force-theorem magnetic anisotropy, continued from the converged state (8 atoms, 432 k-points, 3,456-point k-mesh for the non-self-consistent bands, spin-polarised): 3.0 min on 4 vCPUs (Intel Xeon).", "Together these used 14 vCPU-minutes."]}}